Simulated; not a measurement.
{"formula": "NiPtP", "space_group": "P2_1/m", "property": "plasma frequency and Fermi velocity", "method": {"name": "r²SCAN", "program": "The DFT code and BoltzTraP2 26.3.1", "known_error": "In our tests on 28 metals, its plasma frequencies missed the measured ones by 13% in the median and were mostly too high, most of all in the magnets Fe and FeSn, at 1.7 and 2.6 times the measured."}, "notes": ["BoltzTraP2 interpolated the bands from 686 irreducible k-points. The sums over the Fermi surface are at 300 K, without spin–orbit coupling. The plasma frequency is Drude's, unscreened. All electrons are taken to have one mean free path λ, which isn't calculated. Correlations that make electrons heavier are left out."], "values": {"plasma_frequency_eV": 5.08, "rms_fermi_velocity_1e5_m_per_s": 5.69, "resistivity_times_mean_free_path_1e-16_ohm_m2": 11.2, "lowest_plasma_frequency_eV": 4.37, "highest_plasma_frequency_eV": 5.87, "resistivity_times_mean_free_path_along_best_axis_1e-16_ohm_m2": 8.82, "resistivity_times_mean_free_path_along_worst_axis_1e-16_ohm_m2": 13.6}, "structure": {"cell": {"a": 4.254, "b": 3.523, "c": 5.653, "beta": 106.38}, "sites": [["Ni", "2e", 0.1934, 0.25, 0.4362], ["Pt", "2e", 0.2109, 0.25, 0.932], ["P", "2e", 0.639, 0.25, 0.3047]], "relaxed_in": "r²SCAN", "starting_structure": "a calculated one from the Alexandria database"}, "ground_state": {"method": "r²SCAN", "program": "dft", "energy_above_hull_meV_per_atom": 79, "magnetic_order": "none"}, "notes_on_the_results": {"notes": ["The plasma frequency is 5.87 eV along b, 4.88 at 7° from the normal to the bc plane and 4.37 at 7° from c, with a root mean square of 5.08. On their own k-mesh, these sums have 0.41 states per eV and atom at the Fermi level.", "The resistivity times λ is 8.82 × 10⁻¹⁶ Ω m² along b, 12.5 at 5° from a and 13.6 at 5° from the normal to the ab plane, with a harmonic mean of 11.2."]}, "run_times": {"this_property": ["r²SCAN single point with band energies (6 atoms, 528 k-points, bands at 250 k-points): 17 s on 4 vCPUs (Intel Xeon).", "r²SCAN single point with band energies, 2 runs (6 atoms, 528 k-points): 8 s (bands at 686 k-points) and 9 s (bands at 320 k-points) on 16 vCPUs (Intel Xeon).", "BoltzTraP2, band interpolation and Boltzmann transport, 2 runs (6 atoms, 5 bands): 7 s (250 irreducible k-points) and 8 s (686 irreducible k-points) on 4 vCPUs (AMD EPYC).", "Together these used 6.7 vCPU-minutes."]}}